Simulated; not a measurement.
{"formula": "Na2SrUTe4", "space_group": "I-4m2", "property": "relaxed structure and formation energy", "method": {"name": "r²SCAN+rVV10", "program": "dft", "known_error": "On compounds of Pa to Cm in our tests, with or without rVV10, it missed over 50 measured formation enthalpies by 0.07 to 0.08 eV per atom and 147 volumes by 2.2% on average. Its competing phases and elements may have used any of our builds. Put on one zero, their energies agreed within 0.13 meV per atom in nine of ten, but about one magnetic run in fifty ended in another state."}, "notes": ["A learned potential took the relaxation's first steps, and DFT finished it. No distortion of lower symmetry was looked for, except any that an order of spins or orbitals brings, so the crystal may be unstable against one.", "The values with spin–orbit coupling rest on a further run, with no atom moved and the spins started along c. All the others leave it out. With Pa to Cm we haven't tested the coupling's effect on the formation energy against measurement, and it can differ much between functionals and between programs.", "The hull is built from a list of measured and predicted phases of these elements, in the same method. Most of those were relaxed by a learned potential and then loosely by DFT, which in a few left the potential's cell as it was.", "In our tests the cohesive energies of Th to Cm missed by up to 1 eV per atom.", "A label such as Na1 counts that element's sites, in the structure's order.", "The formation energy is relative to bcc Na, fcc Sr (ferromagnetic in r²SCAN+rVV10, unlike the real metal; the moments lower that metal by about 8 meV per Sr atom), α-U and trigonal Te.", "Our list of phases has no other structure of this formula, so none was compared.", "A partly filled 5f shell has several states in r²SCAN, and a calculation can end in one that is up to 0.1 eV per atom above the lowest, with another gap and another ranking of the magnetic orders.", "The moments on uranium are the spins alone, without the orbital moment, which opposes the spin and is usually as large or larger. The real moments on uranium, and their order, may be quite different, or they may vanish.", "Uranium has no stable isotope, so this crystal is radioactive.", "Its gap is called direct or indirect in the zone of the magnetic cell, which is twice as large as the crystal's primitive cell and folds its bands.", "With moments on an open 5f shell, the gap in r²SCAN+rVV10 was typically one to two thirds of HSE06's in our tests, both without spin–orbit coupling, which may narrow them.", "With spin–orbit coupling a gap in r²SCAN+rVV10 is usually too narrow, so it needn't be nearer the real one than the gap without.", "r²SCAN+rVV10 can choose the wrong magnetic order, or give one to a crystal that really has none."], "caution": "Some of these results are doubtful; see the notes after them.", "values": {"formation_energy_eV_per_atom": -1.305, "energy_above_hull_meV_per_atom": 48, "cohesive_energy_eV_per_atom": 3.83, "band_gap_eV": 0.54, "gap_is_direct": false, "least_direct_gap_eV": 0.74, "density_g_per_cm3": 5.52, "volume_Å3_per_atom": 33.18, "magnetic_order": "antiferromagnetic", "kind_of_order_is_decided_in_this_method": true, "net_moment_μB_per_formula_unit": 0.0, "formation_energy_with_spin_orbit_eV_per_atom": -1.299, "band_gap_with_spin_orbit_eV": 0.4, "dimensions_of_bonding": 3, "is_polar": false, "nearest_neighbours_Å": {"U–Te": 2.99, "Na–Te": 3.19, "Sr–Te": 3.2}, "neighbours": {"Na1": "6 Te (4 at 3.20 and 2 at 3.25 Å) [NaTe₆ octahedron, angles 85 to 95°]", "Na2": "6 Te (4 at 3.19 and 2 at 3.54 Å) [NaTe₆ octahedron, uneven bonds]", "Sr": "6 Te (4 at 3.20 and 2 at 3.29 Å) [SrTe₆ octahedron, angles 85 to 95°]", "U": "6 Te (2 at 2.99 and 4 at 3.19 Å) [UTe₆ octahedron]", "Te1": "3 Na (2 at 3.19 and 1 at 3.25 Å), 2 U at 3.19 Å and 1 Sr at 3.29 Å", "Te2": "1 U at 2.99 Å, 3 Na (2 at 3.20 and 1 at 3.54 Å) and 2 Sr at 3.20 Å"}, "lowest_mixture_of_other_formulas": [{"formula": "Na2UTe3", "space_group": "C2/m", "share_of_atoms": 0.75, "formation_energy_eV_per_atom": -1.124, "structure_is_by_analogy": true}, {"formula": "SrTe", "space_group": "Fm-3m", "share_of_atoms": 0.25, "formation_energy_eV_per_atom": -2.04, "structure_is_from": "the Materials Project"}], "energy_above_that_mixture_meV_per_atom": 48}, "structure": {"cell": {"a": 6.374, "c": 13.067}, "sites": [["Na", "2a", 0, 0, 0], ["Na", "2c", 0, 0.5, 0.25], ["Sr", "2b", 0, 0, 0.5], ["U", "2d", 0, 0.5, 0.75], ["Te", "4e", 0, 0, 0.2484], ["Te", "4f", 0, 0.5, 0.5208]], "relaxed_in": "r²SCAN+rVV10", "before_relaxation": {"source": "a calculated one from the Alexandria database", "space_group": "I-4m2", "cell": {"a": 6.383, "c": 13.405}, "sites": [["Na", "2a", 0, 0, 0], ["Na", "2c", 0, 0.5, 0.25], ["Sr", "2b", 0, 0, 0.5], ["U", "2d", 0, 0.5, 0.75], ["Te", "4e", 0, 0, 0.2505], ["Te", "4f", 0, 0.5, 0.5256]]}}, "notes_on_the_results": {"notes": ["Through its 6 Te, Na1 shares edges with 4 Na, 4 Sr and 4 U, and corners with 4 Na (Na–Te–Na 170°) and 2 Sr. Through its 6 Te, Na2 shares edges with 4 Na, 4 Sr and 4 U, and corners with 4 Na (Na–Te–Na 179°) and 2 U. Through its 6 Te, Sr shares edges with 8 Na and 4 U, and corners with 2 Na and 4 Sr (Sr–Te–Sr 170°). Through its 6 Te, U shares edges with 8 Na and 4 Sr, and corners with 2 Na and 4 U (U–Te–U 179°).", "In its magnetic order, a distortion strains the crystal by up to 0.2%, which is averaged out in the structure that is given.", "Spin–orbit coupling changes the gap by at most a third, and on average narrows the direct gaps by under a third of the least one, so the bands are taken not to be inverted by it."]}, "run_times": {"relaxation_and_ground_state": ["The learned potential PET-OMat, first guess at the structure, which DFT may not use (8 atoms): 7 s on 4 vCPUs (AMD EPYC).", "r²SCAN+rVV10 single point, 7 runs (8 atoms): from 27 s (147 k-points, light settings) to 3.3 min (128 k-points, spin-polarised, light settings) on 4 vCPUs (Intel Xeon), summing to 12 min.", "r²SCAN+rVV10 single point, 10 runs (spin-polarised): from 33 s (16 atoms, 64 k-points, light settings) to 42 min (32 atoms, 48 k-points) on 16 vCPUs (Intel Xeon), summing to 81 min.", "r²SCAN+rVV10 relaxation, 4 runs (spin-polarised): from 3.7 min (8 atoms, 128 k-points, 8 steps) to 16 min (16 atoms, 50 k-points, 5 steps) on 16 vCPUs (Intel Xeon), summing to 29 min.", "r²SCAN+rVV10 relaxation (32 atoms, 25 k-points, spin-polarised, 5 steps): 44 min on 32 vCPUs (Intel Xeon).", "r²SCAN+rVV10 relaxation, with its SCF unconverged (32 atoms, 25 k-points, spin-polarised): 17 min on 16 vCPUs (Intel Xeon).", "r²SCAN+rVV10 single point (16 atoms, 81 k-points, spin-polarised): 49 s on 16 vCPUs (Intel Xeon).", "r²SCAN+rVV10 single point with band energies, 4 runs (16 atoms, spin-polarised): from 36 s (24 k-points, bands at 13 k-points) to 3.3 min (81 k-points, bands at 91 k-points) on 16 vCPUs (Intel Xeon), summing to 8.2 min.", "r²SCAN+rVV10+SOC single point with band energies, 2 runs (16 atoms, 24 k-points): 67 s (bands at 13 k-points) and 2.8 min (with a search for the band edges over many further k-points) on 16 vCPUs.", "Together these used 62 vCPU-hours."]}}